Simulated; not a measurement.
{"formula": "C4H9N3O6", "space_group": "P1", "property": "band gap", "method": {"name": "HSE06, without phonons or spin–orbit coupling, but for the values that name the coupling", "program": "dft", "known_error": "In our tests on crystals of molecules or rare-gas atoms, HSE06's gap was 2 to 4.6 eV narrower than our G₀W₀'s and 3.8 narrower than one measured band gap, though 0.3 above one edge of absorption."}, "notes": ["The nitrate ion also absorbs light near 4.1 eV, by an excitation within the ion, which a band gap leaves out (in water at 303 nm: Holliman et al., 2017, Sci. Rep. 7, 11105).", "Coordinates of k are in the reciprocal axes of the conventional cell."], "values": {"band_gap_eV": 5.56, "gap_type": "indirect", "valence_top_at": "Γ", "conduction_bottom_at": "zone-boundary point k = (0, 0.5, −0.5)", "least_direct_gap_eV": 5.59, "least_direct_gap_at": "zone-boundary point k = (0, 0.5, 0)", "band_gap_with_spin_orbit_eV": 5.56}, "structure": {"cell": {"a": 5.327, "b": 8.003, "c": 10.055, "alpha": 98.39, "beta": 103.53, "gamma": 103.52}, "sites": [["C", "1a", 0, 0, 0], ["C", "1a", 0.0212, 0.7098, 0.0608], ["C", "1a", 0.1048, 0.9089, 0.113], ["C", "1a", 0.144, 0.6588, 0.9445], ["C", "1a", 0.5153, 0.5232, 0.6789], ["C", "1a", 0.5347, 0.2332, 0.5625], ["C", "1a", 0.6226, 0.4316, 0.5717], ["C", "1a", 0.6853, 0.1789, 0.6893], ["H", "1a", -0.0103, 0.4928, 0.1549], ["H", "1a", 0.0568, 0.6817, 0.2665], ["H", "1a", 0.0131, 0.9377, 0.1972], ["H", "1a", 0.1119, 0.1954, 0.9014], ["H", "1a", 0.1453, 0.222, 0.4587], ["H", "1a", 0.1676, 0.0344, 0.512], ["H", "1a", 0.1826, 0.2111, 0.6276], ["H", "1a", 0.302, 0.6322, 0.2071], ["H", "1a", 0.3228, 0.9594, 0.155], ["H", "1a", 0.3717, 0.1689, 0.0338], ["H", "1a", 0.3675, 0.5184, 0.8883], ["H", "1a", 0.3389, 0.7143, 0.7216], ["H", "1a", 0.4396, 0.7072, 0.567], ["H", "1a", 0.5545, 0.4619, 0.4692], ["H", "1a", 0.5809, 0.1659, 0.4721], ["H", "1a", 0.6473, 0.0262, 0.8262], ["H", "1a", 0.8422, 0.4767, 0.6065], ["H", "1a", 0.8031, 0.6634, 0.018], ["O", "1a", 0.0254, 0.8144, 0.426], ["O", "1a", 0.0711, 0.3413, 0.3279], ["O", "1a", 0.1095, 0.7213, 0.8404], ["O", "1a", 0.2857, 0.5477, 0.9696], ["O", "1a", 0.5102, 0.4623, 0.7865], ["O", "1a", 0.5358, 0.0691, 0.7407], ["O", "1a", 0.6452, 0.6551, 0.2851], ["O", "1a", 0.6523, 0.8503, 0.4623], ["O", "1a", 0.7326, 0.1094, 0.2819], ["O", "1a", 0.7466, 0.2868, 0.1373], ["O", "1a", 0.7551, 0.9494, 0.9351], ["O", "1a", 0.9317, 0.2353, 0.7304], ["N", "1a", 0.0988, 0.6238, 0.1786], ["N", "1a", 0.1739, 0.1347, 0.9802], ["N", "1a", 0.2394, 0.1708, 0.5398], ["N", "1a", 0.4204, 0.6563, 0.6517], ["N", "1a", 0.7704, 0.7742, 0.3918], ["N", "1a", 0.8478, 0.2447, 0.2487]], "relaxed_in": "r²SCAN+rVV10", "starting_structure": "a measured one from the Crystallography Open Database"}, "ground_state": {"method": "r²SCAN+rVV10", "program": "dft", "energy_above_hull_meV_per_atom": 282, "band_gap_eV": 4.08, "magnetic_order": "none"}, "notes_on_the_results": {"notes": ["Spin–orbit coupling doesn't change the gap in r²SCAN on this structure, and so is taken not to change HSE06's.", "The remaining notes are on the crystal's structure and ground state.", "Its volume ends 5% smaller than in the measured structure from which it began. The calculation leaves out thermal and zero-point expansion."]}, "run_times": {"this_property": ["HSE06 single point with band energies (44 atoms, 18 k-points, bands at 8 k-points): 46 s on 16 vCPUs (AMD EPYC).", "r²SCAN single point, 2 runs (44 atoms): 6 s (24 k-points) and 24 s (112 k-points) on 16 vCPUs.", "r²SCAN single point with band energies, 2 runs (44 atoms, 24 k-points): 19 s (bands at 55 k-points) and 40 s (bands at 113 k-points) on 16 vCPUs (AMD EPYC).", "r²SCAN+SOC single point with band energies (44 atoms, 24 k-points, with a search for the band edges over many further k-points): 1.9 min on 16 vCPUs (AMD EPYC).", "Together these used 66 vCPU-minutes.", "Of these, the runs added for a study of the band edges with spin–orbit coupling (methods run: r²SCAN, r²SCAN+SOC) used 53 vCPU-minutes.", "A calculation may also rest on runs that weren't added for it."]}}